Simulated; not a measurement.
{"formula": "NaTl4Np3O12", "space_group": "I4/mmm", "property": "magnetic ordering temperature, exchange couplings and magnons", "method": {"name": "r²SCAN linear response, with a classical Monte Carlo", "program": "The DFT code and UppASD 6.0.2", "known_error": "Our tests had too few crystals with such spins to give its error."}, "notes": ["These values belong to the calculated collinear order, which may well not be the real one, and another order would have others.", "The spins are turned slightly, with all the electrons free to relax, and the energy is mapped on E = −Σ J e·e over pairs of unit vectors, so a positive J favours parallel spins.", "The response is on a k-mesh of 125 points, with 212 empty bands and a smearing of 0.05 eV.", "The response leaves out the U with which the crystal was relaxed.", "The Curie–Weiss temperature is much rougher than an ordering temperature, and can have the wrong sign where couplings compete.", "With the same couplings, quantum spins S would have mean-field and Curie–Weiss temperatures (S + 1)/S times as large as these classical ones.", "An element's sites are numbered as they come in the structure.", "The remaining notes are on the crystal's structure and ground state.", "The ground state's moments on neptunium are the spins alone, without the orbital moments that spin–orbit coupling brings. The real moments on neptunium, and their order, may be quite different, or they may vanish.", "With spin–orbit coupling a gap in r²SCAN+U is usually too narrow, so it needn't be nearer the real one than the gap without.", "r²SCAN+U can choose the wrong magnetic order, or give one to a crystal that really has none.", "With a U, an order of the f orbitals can distort a crystal far more than it really does."], "caution": "Some of these results are doubtful; see the notes after them.", "structure": {"cell": {"a": 8.659, "c": 8.648}, "sites": [["Na", "2a", 0, 0, 0], ["Tl", "8f", 0.25, 0.25, 0.25], ["Np", "2b", 0, 0, 0.5], ["Np", "4c", 0, 0.5, 0], ["O", "4d", 0, 0.5, 0.25], ["O", "4e", 0, 0, 0.2844], ["O", "8i", 0.2844, 0, 0], ["O", "8j", 0.2572, 0.5, 0]], "relaxed_in": "r²SCAN+U (U = 1 eV on Np)", "starting_structure": "a calculated one from the Alexandria database"}, "values": {"neel_temperature_K": null}, "ground_state": {"method": "r²SCAN+U", "program": "dft", "energy_above_hull_meV_per_atom": 23, "magnetic_order": "antiferromagnetic"}, "notes_on_the_results": {"notes": ["Because of the f moments of Np, none of the figures below is given as a value.", "In this calculation it is an insulator, with a gap of 0.48 eV. That is judged on a k-mesh, between whose points so narrow a gap may close. Its spins are Np2 1.01 μB, with what they induce around them. Spin–orbit coupling is left out, and the functional describes the f moments of Np badly, so what follows may be far from the truth.", "The chief couplings in meV, each with the first atom's number of such neighbours and how their spins lie: Np2–Np2 −3.22 (2 at 4.32 Å, opposed), −0.05 (4 at 6.12 Å, opposed), −0.03 (8 at 7.50 Å, parallel).", "All of one atom's couplings add up to: Np2 +6.42 meV. In such a sum each counts as positive where it favours this order. The model fades them out between 7 and 14 Å, and each sum is of the faded ones, though the chief couplings are given whole. In the model, parallel spins lie 6.6 meV per spin above this order, with the structure held.", "Cooled in UppASD, the model ends in another collinear order, 0.01 meV per spin below this order. That gain is 0.4% of the cooled state's energy. In that state the Np2–Np2 pairs at 6.12 Å that are opposed in this order have a mean cosine of +1.00, and the Np2–Np2 pairs at 7.50 Å that are parallel in this order have a mean cosine of −1.00.", "In a classical Monte Carlo (UppASD) the cooled state orders at 3.7 K, against 25 K in mean field. That state isn't the collinear order that was calculated. Its couplings of over a twentieth of the strongest join the spins only into chains. The Monte Carlo's figure then rests on what little holds the order together, and on the shape of the sample that was simulated, so it isn't given as a value. Whether and where the real crystal orders would also depend on quantum fluctuations and on the anisotropy, which is left out. The Curie–Weiss temperature is −26 K for these classical spins.", "In our tests this response put near neighbours' couplings up to about 4 meV too far in favour of the order that it started from. With couplings as weak as these, that can decide whether the order is stable, and raise its temperature and its magnons' energies and speeds.", "The remaining notes are on the crystal's structure and ground state.", "The crystal's relaxation began in space group Im-3m with 20 atoms in the primitive cell, and didn't keep that symmetry."]}, "run_times": {"this_property": ["r²SCAN single point (20 atoms, 4×4×4 k-mesh, spin-polarised, light settings): 35 s on 4 vCPUs (AMD EPYC).", "r²SCAN single point with exchange couplings (20 atoms, 5×5×5 k-mesh, spin-polarised): 6.1 min on 16 vCPUs (Intel Xeon).", "UppASD, classical Heisenberg Monte Carlo temperature scan with the model's ground state (2 spins and 66 couplings per cell, supercells of some thousands of spins): 34 s on 16 vCPUs (Intel Xeon).", "Together these used 1.8 vCPU-hours."]}}